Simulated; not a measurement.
{"formula": "CaAg2O4", "space_group": "I4_1/a", "property": "shifts of the vibrations at Γ with pressure", "method": {"name": "harmonic modes at Γ, from force constants by perturbation theory in r²SCAN, in cells with 2% less and more volume, with the shape and atoms relaxed", "program": "The DFT code, with our own scripts for the modes and their slopes", "known_error": "In our tests on 14 insulators without moments, half of 62 measured slopes, all under 10 cm⁻¹ per GPa, were met within 0.4, and nine in ten within 1.1."}, "notes": ["A Grüneisen parameter is −d ln ν/d ln V, and a slope is that times the frequency over the bulk modulus, both at zero pressure and 0 K.", "In our tests, two codes' Grüneisen parameters differed by up to 0.15 for lines above 170 cm⁻¹, and mostly by up to 0.4 for those from 90 to 150, and none under 90 was compared. For a line near 90 cm⁻¹ that pressure softens fast, they were −5.9 and −4.4.", "Polar modes are taken at their transverse frequencies.", "The remaining notes are on the crystal's structure and ground state.", "In our tests on oxides and fluorides of Cu or Ag that is beyond divalent, the gap in r²SCAN was typically 45 to 65% narrower than HSE06's, which may itself be too wide."], "caution": "The crystal's structure or ground state is in some doubt; see the notes after the results.", "values": {"highest_mode_slope_cm-1_per_GPa": 4.3, "highest_mode_gruneisen_parameter": 0.77, "least_gruneisen_parameter_of_modes_from_50_cm-1": 0.2, "modes": [{"frequency_cm-1": 131, "symmetry": "Bu", "allowed_in": "neither Raman nor infrared", "gruneisen_parameter": 0.9, "slope_cm-1_per_GPa": 1.1, "kinetic_energy_and_motion": "Ag 85%, O 15%"}, {"frequency_cm-1": 143, "symmetry": "Eu", "allowed_in": "infrared", "gruneisen_parameter": 0.2, "slope_cm-1_per_GPa": 0.3, "kinetic_energy_and_motion": "Ag 89%"}, {"frequency_cm-1": 148, "symmetry": "Au", "allowed_in": "infrared", "gruneisen_parameter": 1.6, "slope_cm-1_per_GPa": 2.2, "kinetic_energy_and_motion": "Ag 78%, Ca 16%"}, {"frequency_cm-1": 158, "symmetry": "Au", "allowed_in": "infrared", "gruneisen_parameter": 1.2, "slope_cm-1_per_GPa": 1.8, "kinetic_energy_and_motion": "Ag 75%, O 22%"}, {"frequency_cm-1": 165, "symmetry": "Bu", "allowed_in": "neither Raman nor infrared", "gruneisen_parameter": 1.3, "slope_cm-1_per_GPa": 2.0, "kinetic_energy_and_motion": "Ag 90%"}, {"frequency_cm-1": 175, "symmetry": "Eu", "allowed_in": "infrared", "gruneisen_parameter": 1.14, "slope_cm-1_per_GPa": 1.9, "kinetic_energy_and_motion": "Ca 47%, Ag 47%"}, {"frequency_cm-1": 181, "symmetry": "Au", "allowed_in": "infrared", "gruneisen_parameter": 2.93, "slope_cm-1_per_GPa": 4.9, "kinetic_energy_and_motion": "Ca 67%, Ag 32%"}, {"frequency_cm-1": 201, "symmetry": "Bg", "allowed_in": "Raman", "gruneisen_parameter": 2.8, "slope_cm-1_per_GPa": 5.2, "kinetic_energy_and_motion": "Ca 100%"}, {"frequency_cm-1": 205, "symmetry": "Eg", "allowed_in": "Raman", "gruneisen_parameter": 1.56, "slope_cm-1_per_GPa": 3.0, "kinetic_energy_and_motion": "Ca 92%"}, {"frequency_cm-1": 220, "symmetry": "Ag", "allowed_in": "Raman", "gruneisen_parameter": 2.27, "slope_cm-1_per_GPa": 4.6, "kinetic_energy_and_motion": "O 100%"}, {"frequency_cm-1": 229, "symmetry": "Eu", "allowed_in": "infrared", "gruneisen_parameter": 1.3, "slope_cm-1_per_GPa": 2.8, "kinetic_energy_and_motion": "Ag 56%, Ca 32%"}, {"frequency_cm-1": 269, "symmetry": "Eg", "allowed_in": "Raman", "gruneisen_parameter": 2.12, "slope_cm-1_per_GPa": 5.3, "kinetic_energy_and_motion": "O 92%"}, {"frequency_cm-1": 281, "symmetry": "Bg", "allowed_in": "Raman", "gruneisen_parameter": 1.44, "slope_cm-1_per_GPa": 3.7, "kinetic_energy_and_motion": "O 100%"}, {"frequency_cm-1": 283, "symmetry": "Bu", "allowed_in": "neither Raman nor infrared", "gruneisen_parameter": 0.47, "slope_cm-1_per_GPa": 1.2, "kinetic_energy_and_motion": "Ag 93%"}, {"frequency_cm-1": 327, "symmetry": "Eu", "allowed_in": "infrared", "gruneisen_parameter": 1.35, "slope_cm-1_per_GPa": 4.1, "kinetic_energy_and_motion": "O 91%"}, {"frequency_cm-1": 354, "symmetry": "Au", "allowed_in": "infrared", "gruneisen_parameter": 1.17, "slope_cm-1_per_GPa": 3.8, "kinetic_energy_and_motion": "O 90%"}, {"frequency_cm-1": 370, "symmetry": "Bu", "allowed_in": "neither Raman nor infrared", "gruneisen_parameter": 1.15, "slope_cm-1_per_GPa": 3.9, "kinetic_energy_and_motion": "O 93%"}, {"frequency_cm-1": 439, "symmetry": "Eg", "allowed_in": "Raman", "gruneisen_parameter": 1.11, "slope_cm-1_per_GPa": 4.5, "kinetic_energy_and_motion": "O 100%; stretches Ag–O"}, {"frequency_cm-1": 449, "symmetry": "Bg", "allowed_in": "Raman", "gruneisen_parameter": 1.2, "slope_cm-1_per_GPa": 5.0, "kinetic_energy_and_motion": "O 100%; stretches Ag–O"}, {"frequency_cm-1": 472, "symmetry": "Ag", "allowed_in": "Raman", "gruneisen_parameter": 1.07, "slope_cm-1_per_GPa": 4.7, "kinetic_energy_and_motion": "O 100%; stretches Ag–O"}, {"frequency_cm-1": 512, "symmetry": "Bu", "allowed_in": "neither Raman nor infrared", "gruneisen_parameter": 1.01, "slope_cm-1_per_GPa": 4.8, "kinetic_energy_and_motion": "O 87%; stretches Ag–O"}, {"frequency_cm-1": 524, "symmetry": "Eu", "allowed_in": "infrared", "gruneisen_parameter": 0.84, "slope_cm-1_per_GPa": 4.0, "kinetic_energy_and_motion": "O 79%, Ag 21%; stretches Ag–O"}, {"frequency_cm-1": 532, "symmetry": "Ag", "allowed_in": "Raman", "gruneisen_parameter": 0.81, "slope_cm-1_per_GPa": 4.0, "kinetic_energy_and_motion": "O 100%; stretches Ag–O"}, {"frequency_cm-1": 548, "symmetry": "Eg", "allowed_in": "Raman", "gruneisen_parameter": 0.74, "slope_cm-1_per_GPa": 3.7, "kinetic_energy_and_motion": "O 100%; stretches Ag–O"}, {"frequency_cm-1": 554, "symmetry": "Au", "allowed_in": "infrared", "gruneisen_parameter": 0.89, "slope_cm-1_per_GPa": 4.5, "kinetic_energy_and_motion": "O 77%, Ag 23%; stretches Ag–O"}, {"frequency_cm-1": 580, "symmetry": "Bg", "allowed_in": "Raman", "gruneisen_parameter": 0.76, "slope_cm-1_per_GPa": 4.1, "kinetic_energy_and_motion": "O 100%; stretches Ag–O"}, {"frequency_cm-1": 595, "symmetry": "Eu", "allowed_in": "infrared", "gruneisen_parameter": 0.74, "slope_cm-1_per_GPa": 4.1, "kinetic_energy_and_motion": "O 85%, Ag 15%; stretches Ag–O"}, {"frequency_cm-1": 598, "symmetry": "Au", "allowed_in": "infrared", "gruneisen_parameter": 0.79, "slope_cm-1_per_GPa": 4.3, "kinetic_energy_and_motion": "O 84%, Ag 16%; stretches Ag–O"}, {"frequency_cm-1": 609, "symmetry": "Bu", "allowed_in": "neither Raman nor infrared", "gruneisen_parameter": 0.77, "slope_cm-1_per_GPa": 4.3, "kinetic_energy_and_motion": "O 89%; stretches Ag–O"}], "bulk_modulus_GPa": 108, "percent_change_of_axes_for_1_percent_of_volume": {"a": 0.41, "c": 0.17}}, "structure": {"origin_choice": 2, "cell": {"a": 5.939, "c": 10.056}, "sites": [["Ag", "8c", 0, 0, 0], ["Ca", "4b", 0, 0.25, 0.625], ["O", "16f", 0.1488, 0.0456, 0.8233]], "relaxed_in": "r²SCAN", "starting_structure": "a calculated one from the Materials Project"}, "ground_state": {"method": "r²SCAN", "program": "dft", "energy_above_hull_meV_per_atom": 0, "magnetic_order": "none"}, "notes_on_the_results": {"notes": ["A separate calculation of its harmonic spectrum, by frozen waves, found no imaginary mode at its own wavevectors.", "The remaining notes are on the crystal's structure and ground state.", "Learned potentials relaxed some other structures of this formula and put them higher, and DFT didn't calculate them, so one may still be lower."]}, "run_times": {"this_property": ["r²SCAN relaxation in a fixed cell, 5 runs (14 atoms, 245 k-points): from 6 s (1 step) to 12 s (3 steps) on 16 vCPUs (AMD EPYC), summing to 46 s.", "r²SCAN DFPT Γ-point phonons with their ground state, 3 runs (14 atoms, 128 k-points): 50 to 59 s each on 16 vCPUs (Intel Xeon), summing to 2.7 min.", "Together these used 55 vCPU-minutes."]}}